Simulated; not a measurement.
{"formula": "CaLuCuSeS2", "space_group": "Cmcm", "property": "effective masses", "method": {"name": "r²SCAN without spin–orbit coupling or phonons, as the bare bands' conductivity masses, averaged over each edge's carriers at 300 K", "program": "The DFT code and BoltzTraP2 26.3.1", "known_error": "In our tests against HSE06 with spin–orbit coupling, r²SCAN's mean masses were 8% off for the electrons of 12 semiconductors and 13% off for the holes of nine, which were mostly too light."}, "notes": ["A carrier's mass is the harmonic mean over directions.", "The distance to the next band is the least at one k-point, among the states within 0.1 eV of the edge.", "Coordinates of k are in the reciprocal axes of the conventional cell.", "The remaining notes are on the crystal's structure and ground state.", "r²SCAN puts Cu's and Ag's filled d levels too high, so such a compound's gap is typically 0.6 to 1.1 eV too narrow, and can close."], "values": {"electron_mass_mₑ": 0.7, "electron_masses_by_direction_mₑ": {"along a": 0.35, "along c": 1.2, "along b": 1.8}, "electron_density_of_states_mass_mₑ": 0.96, "effective_density_of_conduction_states_at_300_K_per_cm3": 2.4e+19, "conduction_bottom_at": "zone-boundary point k = (0, 1, 0)", "distance_to_the_next_conduction_band_eV": 0.36, "hole_mass_mₑ": 1.0, "hole_masses_by_direction_mₑ": {"along a": 0.58, "along c": 0.88, "along b": 8.9}, "hole_density_of_states_mass_mₑ": 2.0, "effective_density_of_valence_states_at_300_K_per_cm3": 6.9e+19, "valence_top_at": "Γ", "distance_to_the_next_valence_band_eV": 0.0}, "structure": {"cell": {"a": 3.837, "b": 12.841, "c": 10.316}, "sites": [["Ca", "4c", 0, 0.2315, 0.25], ["Lu", "4a", 0, 0, 0], ["Cu", "4c", 0, 0.5249, 0.25], ["Se", "4c", 0, 0.9063, 0.25], ["S", "8f", 0, 0.3665, 0.5737]], "relaxed_in": "r²SCAN", "starting_structure": "a calculated one from the Open Quantum Materials Database"}, "ground_state": {"method": "r²SCAN", "program": "dft", "energy_above_hull_meV_per_atom": 17, "magnetic_order": "none"}, "run_times": {"this_property": ["r²SCAN single point with band energies, 2 runs (12 atoms, 48 k-points): 9 s (bands at 1 k-point) and 15 s (bands at 50 k-points) on 4 vCPUs.", "r²SCAN single point with band energies, 5 runs (12 atoms, 48 k-points): from 17 s (bands at 320 k-points) to 29 s (bands at 151 k-points) on 16 vCPUs (Intel Xeon), summing to 1.8 min.", "BoltzTraP2, band interpolation and Boltzmann transport (12 atoms, 6 bands, 536 irreducible k-points): 14 s on 4 vCPUs (Intel Xeon).", "Together these used 32 vCPU-minutes."]}}